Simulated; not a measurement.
{"material": "amorphous Si₄O₅N₂", "defect": "interstitial Li", "method": "These results are calculated by density functional theory, in the hybrid HSE06 unless a key names another functional. The film is modelled by 6 periodic cells, with no surface, which were chosen from 32 for a low energy, a wide gap and few dangling bonds. First learned NEP potentials quenched them from the melt at about 4 K/ps and a chosen density, with springs against gas molecules, and the learned PET-MAD-S 1.6 annealed those. r²SCAN then aged each by keeping whichever of over 100 local disturbances lowered it, and r²SCAN+rVV10 relaxed it to zero stress. Plain r²SCAN then relaxed its atoms once more. Each site is a random hollow of a cell. The film only relaxes about the defect, and isn't melted or annealed with it, so an impurity that was there during growth may be bonded otherwise. The search can move the defect by a bond or more, and to another place at each charge. Our plane-wave PAW DFT code relaxed each charge at fixed volume and spin, first in r²SCAN (500 eV) from distorted starts and from the neighbouring charges' structures, and then in HSE06 (450 eV) from the best of those, at the k-point (¼, ¼, ¼), with Γ too for the band edges. Spin–orbit coupling and zero-point motion are left out. Charged cells have Kumagai and Oba's correction, and vertical levels that of Gake et al., both in our own code, with the film's dielectric constants from perturbation theory in r²SCAN, at Γ in one to three of its cells.", "known_error": "In our tests, mostly on vacancies, H and main-group guests in oxides and nitrides, a site's thermodynamic level in HSE06 moved by 0.05 eV in VASP at the same structures (root mean square), by 0.2 in a cell four times as large, and by 0.2 with 60% more starts, which moved a mean of six sites by 0.1. Most hardly moved, and a few by 1 eV or more. Those starts moved HSE06's vertical levels by 0.4 eV, and formation energies in both HSE06 and r²SCAN by 0.2, apart from two sites in Si₃N₄. Where we compared them, HSE06's gaps of such cells lay from about 1.5 eV under measured ones (SiO₂ and AlN) to about 1 over (Nb₂O₅), so whether a level near an edge is in a real film's gap isn't settled.", "check_against_measurements": "We found no measured level of an identified defect in an amorphous nitride. In HSE06, eleven vertical levels in amorphous oxides were 0.9 eV from measured absorption, photoemission and detrapping energies (root mean square), which misses our bar of 0.6, though an absorption also has the attraction that these leave out. The error in a change was 1.2 eV, against 2.1 for predicting none. HSE06's thermodynamic levels in two silicate glasses failed against redox potentials in melts: under 80% of pairs were in order, and changes were worse than predicting none. A melt compensates each charge and these cells don't, and the errors follow the defect's charge, by about 1 eV for each unit.", "warnings": ["Some of these results are doubtful; see the notes after them."], "definitions": "A level is the Fermi level at which two relaxed charges are equal in energy, whatever barrier lies between them. A vertical level keeps the atoms of its first charge, and has no attraction between electron and hole. Each method's edges are its own highest filled and lowest empty levels of the same cell with nothing added. They can be tail states, and they and the film's own traps can lie on the miscoordinated atoms that a fast quench leaves. U is the level at which a charge gains an electron less that at which it loses one. It is given only at sites where every carrier is on or beside the defect, and the spin on the Li changes in both steps with no bond between anions made or broken, so its mean needn't be the difference of the mean levels. A carrier counts as spread if under about half of it lies in a sphere of 15 atoms' volume. So small a cell can't hold a shallow, hydrogen-like state. A state with no unpaired electron is spin-restricted. Each method has its own state of each charge, which is the lowest that it found, except that one with a spread carrier has to be 0.7 eV lower to count, and one with a carrier trapped elsewhere 0.5 eV. Charges that weren't tried can be lower, as the film itself can trap further carriers. A bond is any contact within 0.45 Å of the covalent radii's sum that no third atom bridges at over 80°. Formation energies have the Fermi level at the method's own valence edge, and exchange atoms with bcc Li. They leave out what the glass itself gained, where undoing the defect shows a gain. If the Li held all the change, its formal valence would be the charge. An atom's spin or share is that in its Voronoi cell.", "charges_tried": ["+1", "0"], "site": "2 of 6", "place_angstrom": [10.21, 5.47, 1.0], "the_host_cells_atoms_by_number_of_bonds_in_r2scan": {"N": {"3": 20}, "O": {"2": 50}, "Si": {"4": 40}}, "structure_before_relaxing_made_from_the_r2scan_host": {"lattice_angstrom": [[11.634, -0.256, 0.171], [-0.246, 10.845, -0.217], [0.17, -0.221, 11.274]], "positions_angstrom": {"N1": [8.32, 10.47, 7.7], "N2": [6.98, 2.44, 10.48], "N3": [9.08, 9.71, 2.35], "N4": [3.96, 1.21, 9.97], "N5": [8.33, 8.08, 0.65], "N6": [2.62, 1.89, 1.25], "N7": [1.81, 10.09, 5.14], "N8": [1.41, 1.36, 3.61], "N9": [5.89, -0.08, 9.21], "N10": [10.74, 10.32, 4.77], "N11": [5.42, 3.19, 5.36], "N12": [10.48, 3.26, 8.0], "N13": [1.07, 9.55, 2.85], "N14": [8.21, -0.28, 4.99], "N15": [11.22, 9.08, 0.45], "N16": [10.86, 7.43, 2.22], "N17": [5.6, 4.95, 9.58], "N18": [10.18, 1.37, 3.58], "N19": [5.34, 3.08, 8.09], "N20": [-0.11, 7.8, 4.72], "O21": [5.24, 10.31, 4.9], "O22": [11.15, 0.43, 7.83], "O23": [4.52, 2.61, 2.85], "O24": [7.87, 3.74, 8.15], "O25": [1.38, 0.36, 10.49], "O26": [5.9, 7.86, 4.61], "O27": [11.75, 2.07, 5.91], "O28": [9.12, 4.36, 5.88], "O29": [1.71, 5.86, 5.17], "O30": [5.25, 1.02, 0.85], "O31": [6.88, 5.55, 5.53], "O32": [10.81, 0.75, 0.96], "O33": [8.95, 2.41, 1.3], "O34": [11.31, 6.09, 7.1], "O35": [4.63, 5.37, 6.89], "O36": [10.32, 8.5, 7.99], "O37": [0.43, 4.8, 9.52], "O38": [9.09, 1.88, 6.39], "O39": [10.16, 10.27, 9.82], "O40": [7.41, 8.49, 9.22], "O41": [11.44, 5.17, 3.67], "O42": [3.54, 6.33, 0.11], "O43": [1.93, 2.99, 10.53], "O44": [6.6, 1.35, 3.65], "O45": [4.68, 5.6, 4.21], "O46": [3.8, 8.44, 5.98], "O47": [1.3, 2.67, 8.06], "O48": [5.39, 4.92, 1.01], "O49": [9.62, 3.59, 10.44], "O50": [6.78, 3.88, 3.09], "O51": [9.83, 5.87, 9.06], "O52": [6.67, 6.44, 2.63], "O53": [2.02, 3.88, 3.31], "O54": [6.73, 1.18, 6.71], "O55": [2.93, 9.96, 7.92], "O56": [6.09, 7.11, 11.06], "O57": [4.26, 7.54, 2.4], "O58": [2.06, 6.27, 2.49], "O59": [3.76, 0.11, 2.95], "O60": [8.78, 6.82, 6.79], "O61": [7.9, 4.72, 0.89], "O62": [6.95, 9.66, 11.48], "O63": [6.14, 9.01, 7.02], "O64": [4.24, 1.04, 7.07], "O65": [9.13, 6.36, 4.19], "O66": [6.45, 9.67, 2.68], "O67": [0.09, 3.08, 1.82], "O68": [2.95, 4.62, 8.71], "O69": [2.01, 8.18, 0.84], "O70": [1.51, 8.06, 6.86], "Si71": [2.51, 9.27, 6.49], "Si72": [5.29, 8.89, 5.67], "Si73": [1.54, 2.6, 2.43], "Si74": [11.56, 1.11, 4.63], "Si75": [6.72, -0.16, 4.16], "Si76": [0.34, 9.4, 4.43], "Si77": [10.49, 4.37, 9.31], "Si78": [3.0, 7.06, 1.46], "Si79": [7.26, 8.17, 10.78], "Si80": [9.61, -0.23, 3.99], "Si81": [10.37, 1.9, 1.97], "Si82": [0.77, 6.97, 5.93], "Si83": [4.51, 4.57, 8.3], "Si84": [0.61, 8.67, 1.5], "Si85": [8.27, 3.31, 0.14], "Si86": [5.83, 2.75, 3.75], "Si87": [5.39, 4.93, 5.53], "Si88": [6.72, 4.99, 1.93], "Si89": [8.46, 5.8, 5.57], "Si90": [2.5, 1.51, 10.84], "Si91": [2.34, -0.09, 3.72], "Si92": [1.65, 3.8, 9.18], "Si93": [5.25, 5.72, 11.05], "Si94": [8.2, 0.55, 6.51], "Si95": [1.43, 5.33, 3.64], "Si96": [11.58, -0.48, 11.16], "Si97": [4.25, 0.28, 8.54], "Si98": [6.59, 3.53, 9.15], "Si99": [11.54, 2.0, 7.51], "Si100": [5.68, 1.1, 10.53], "Si101": [7.59, 9.44, 1.58], "Si102": [9.94, 10.1, 8.23], "Si103": [10.06, 6.89, 7.78], "Si104": [6.86, 9.72, 8.29], "Si105": [9.06, 3.33, 7.1], "Si106": [5.33, 6.9, 3.45], "Si107": [5.42, 2.12, 6.72], "Si108": [4.08, 1.36, 1.93], "Si109": [10.67, 6.61, 3.7], "Si110": [9.84, 8.48, 1.32], "Li111": [10.21, 5.47, 1.0]}}, "gap_in_hse06_ev": 5.33, "gap_in_r2scan_ev": 4.35, "levels": [{"charges": "+1/0", "above_valence_edge_in_hse06_ev": 3.61, "below_conduction_edge_in_hse06_ev": 1.72, "above_valence_edge_in_r2scan_ev": 2.85, "notes_on_hse06": ["Here the spin changes on the atoms beside the Li, and hardly on the Li itself."]}], "vertical_levels": [{"from_charge": "0", "to_charge": "+1", "above_valence_edge_in_hse06_ev": 0.5, "below_conduction_edge_in_hse06_ev": 4.83}], "states_in_hse06": [{"charge": "+1", "unpaired_electrons": 0, "lowest_of_the_charges_tried_at_fermi_levels": "below 3.61 eV", "formation_energy_in_r2scan_ev": -3.23, "correction_included_in_hse06_ev": 0.4, "bonds_of_the_added_Li": "O at 1.92, N at 2.12, O at 2.28, O at 2.29 Å", "unpaired_electrons_tried_in_either_method": [0], "starts": {"HSE06": 1, "r²SCAN": 7}, "largest_force_ev_per_angstrom": 0.02, "relaxed_positions_of_atoms_that_moved_over_0.15_angstrom": {"O49": [9.59, 3.78, 10.48], "Li111": [8.98, 6.09, 0.02]}}, {"charge": "0", "unpaired_electrons": 1, "carriers": "on or beside the defect", "lowest_of_the_charges_tried_at_fermi_levels": "above 3.61 eV", "formation_energy_in_r2scan_ev": -0.38, "bonds_of_the_added_Li": "O at 1.91, O at 2.02, N at 2.09, O at 2.30 Å", "atoms_with_most_spin": [{"atom": "Si85", "spin": 0.62, "from_the_added_atom_angstrom": 2.7, "bonds": "O at 1.62, O at 1.66, O at 1.68 Å"}, {"atom": "N2", "spin": 0.13, "from_the_added_atom_angstrom": 4.7, "bonds": "Si at 1.64, Si at 1.66 Å"}], "unpaired_electrons_tried_in_either_method": [1], "starts": {"HSE06": 1, "r²SCAN": 15}, "largest_force_ev_per_angstrom": 0.023, "relaxed_positions_of_atoms_that_moved_over_0.15_angstrom": {"N2": [6.53, 2.3, 10.41], "N4": [3.78, 1.13, 9.9], "N8": [1.51, 1.36, 3.75], "N9": [5.71, -0.21, 9.15], "N12": [10.47, 3.31, 8.21], "N15": [11.2, 9.24, 0.54], "N18": [10.3, 1.35, 3.68], "N19": [5.3, 3.17, 7.94], "O22": [11.08, 0.48, 7.97], "O23": [4.57, 2.48, 2.71], "O24": [7.86, 3.71, 8.39], "O25": [1.14, 0.61, 10.54], "O28": [9.11, 4.37, 6.09], "O30": [5.08, 0.71, 0.73], "O31": [6.92, 5.47, 5.41], "O32": [10.45, 0.89, 0.95], "O33": [9.3, 3.03, 1.74], "O35": [4.7, 5.47, 6.77], "O37": [0.64, 5.02, 9.36], "O38": [9.09, 1.91, 6.6], "O43": [2.05, 3.15, 10.55], "O49": [10.09, 4.23, 10.81], "O51": [9.91, 6.04, 9.09], "O55": [2.79, 9.95, 7.89], "O61": [7.96, 4.94, 0.87], "O67": [0.27, 2.98, 1.86], "O68": [3.0, 4.69, 8.54], "Si73": [1.68, 2.54, 2.52], "Si74": [11.64, 1.09, 4.76], "Si77": [10.7, 4.58, 9.34], "Si81": [10.47, 1.99, 2.13], "Si83": [4.56, 4.66, 8.17], "Si85": [8.75, 3.57, 0.32], "Si96": [11.41, -0.33, 11.24], "Si98": [6.43, 3.42, 9.21], "Si100": [5.48, 1.01, 10.46], "Si105": [9.02, 3.35, 7.33], "Si108": [4.07, 1.2, 1.87], "Li111": [9.09, 6.22, 0.03]}}], "notes_on_the_results": {"warnings": ["HSE06 often shares a hole between two O in silica, as at five of our six sites of Al there, where spin resonance finds it on one."]}}